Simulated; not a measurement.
{"formula": "MnAuSb", "space_group": "F-43m", "property": "a calculation that gave no result", "of": {"calculation": "magnetocrystalline anisotropy", "settings": {"functional": "r2SCAN", "self-consistent": false}}, "method": {"name": "magnetocrystalline anisotropy, for the crystal as relaxed in r²SCAN", "program": "dft"}, "notes": ["The remaining notes are on the crystal's structure and ground state.", "r²SCAN can give a metal moments that are too large, or that the real one lacks, and can choose the wrong order.", "r²SCAN's large moments on Mn made several metals' volumes over 5% too large in our tests."], "caution": "The crystal's structure or ground state is in some doubt; see the notes after the results.", "structure": {"cell": {"a": 6.415}, "sites": [["Mn", "4a", 0, 0, 0], ["Au", "4c", 0.25, 0.25, 0.25], ["Sb", "4b", 0.5, 0.5, 0.5]], "relaxed_in": "r²SCAN", "starting_structure": "a measured one from the Crystallography Open Database"}, "ground_state": {"method": "r²SCAN", "program": "dft", "energy_above_hull_meV_per_atom": 35, "magnetic_order": "antiferromagnetic"}, "notes_on_the_results": {"notes": ["The anisotropy is not settled, since the spins' response to spin–orbit coupling comes out unstable. An unstable response may be the method's fault, or the calculated collinear order may be no minimum.", "The remaining notes are on the crystal's structure and ground state.", "In its magnetic order, a distortion strains the crystal by up to 0.9%, which is averaged out in the structure that is given."]}, "run_times": {"this_calculation": ["r²SCAN single point with force-theorem magnetic anisotropy (12 atoms, 147 k-points, spin-polarised): 39 s on 16 vCPUs (AMD EPYC).", "pymatgen, Ewald sums of magnetic dipoles: 1 s on 4 vCPUs (AMD EPYC).", "r²SCAN single point with force-theorem magnetic anisotropy, stopped by an error, 3 runs (12 atoms, 147 k-points, 1,176-point k-mesh for the non-self-consistent bands, spin-polarised): 2.1 to 2.9 min each on 16 vCPUs (AMD EPYC), summing to 7.5 min.", "Together these used 2.2 vCPU-hours."]}}